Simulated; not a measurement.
{"material": "HfO2 with Al on 6.25% of the cation sites and compensating vacancies on 1.56% of the O sites, stress-free", "series": ["Fluorite oxides with 2 Al on cation sites and 1 anion vacancy, in a cell of 32 formula units, stress-free: the host changes", "HfO2 with 2 X on cation sites and 1 anion vacancy, in a cell of 32 formula units, stress-free: the element X changes", "HfO2 with 2n Al on cation sites and n anion vacancies, in a cell of 32 formula units, stress-free: the number n changes", "HfO2 with 2 Al on cation sites and 1 anion vacancy, in a cell of 32 formula units, stress-free: the dopants' arrangement changes"], "method": "Plane-wave PAW DFT in our DFT code, with static nuclei, in a neutral periodic cell of 32 formula units, Hf30Al2O63. Structures were searched with the learned potential PET-MAD, which also proposed the steps, and relaxed on r²SCAN+rVV10's forces at the k-point (¼, ¼, ¼). Values in r²SCAN, PBEsol and LDA are each relaxed again in that functional, on its own lattice, and HSE06's are single points on the r²SCAN+rVV10 structures. Energies, gaps and charges are taken on four k-points that include Γ, after a search for lower electronic states, which also tries spin in the main method, and in the others if the gap is narrow. A gap is between the last filled and the first empty level there, a defect's included. The smooth cutoff is centred at 570 eV, or 510 eV in HSE06. The cell's edges are free and its angles held, but for the monoclinic phase's own. The polar phase's long axis is a, its polar and spacer layers alternate along b, and its polar axis is c. Space groups are those of the pure oxides. Each phase was tested for a plateau by relaxing its atoms further, towards 0.001 eV/Å, and then its cell if they moved, and any fall of over 0.5 meV per formula unit was kept. The cations are in one fixed quasi-random arrangement. Coordinations are Hoppe's effective ones, with their weighted bond lengths. PET-MAD tried each compensating vacancy or guest anion on each site in turn, separately in each stress-free phase. The search for the tetragonal phase leans against forms in which Hf and Zr lose their eighth bond, and of two searches for a sevenfold phase, one that keeps it whole is preferred to one that half collapses. Two cells' levels are lined up by the mean electrostatic potential at their O atoms. There is no vibrational, surface or interface energy.", "known_errors": ["The checks against measurements give mean differences, for r²SCAN+rVV10 unless another method is named. Our marks were set beforehand. A value's is in brackets, and changes between compositions or stresses have to be within 50% of their size, with 80% going the right way.", "The polar phase's lattice constants, against measured ones of HfO2 with Ce, Y or Zr and of ZrO2: 0.6% off on 16 values (mark 1%). This met our marks.", "The HSE06 gap, against a film of Hf0.5Zr0.5O2: 6% too high on 1 value (mark 10%). This met our marks.", "The tetragonal phase's energy over the monoclinic's at 0 K, against the heats of that change in hot HfO2 and ZrO2: 28% too high on 2 values (mark 30%); the change is 98% off. This missed our marks.", "Whether the dopants with which one lab found a high remanent polarisation (Y, La, Sr, Ba, Nd, Sm and Er) favour polar over monoclinic HfO2, at 6.25%, more than those with a low one (Al, Ga, In, Mg, Co and Ni): 42 of 42 pairs go the right way. This met our marks. The order within either group wasn't tested.", "Which way HfO2's phases move with more Y, Sr, Ba, Mg or Ce, against experiment: 5 of 6 go the right way. This met our marks. The wrong one is Mg's.", "Other dopants weren't checked, nor the effects of vacancies or strain.", "VASP's r²SCAN+rVV10 differs by 6% on 23 energies (of 36 meV per formula unit on average).", "In undoped crystals, on 33 energies (of 47 meV per formula unit on average), the differences from the RPA are 6% for r²SCAN+rVV10, 33% for r²SCAN, 13% for PBEsol, 35% for LDA and 50% for HSE06.", "A doped cell's stress-free phases are searched twice, the second time harder. So a lower form may remain.", "Another quasi-random arrangement of the dopants changed 84 energies between phases by 24% on average, and 28 meV per formula unit at most."], "doubts": ["Some of these results are doubtful; see the notes after them."], "energy_over_the_polar_phase_meV_per_formula_unit": {"monoclinic (P2₁/c)": {"r²SCAN+rVV10": -42.1, "r²SCAN": -59.0, "PBEsol": -57.5, "LDA": -46.0, "HSE06": -68.0, "methods_agree_on_the_sign": "yes"}, "antipolar orthorhombic (Pbca)": {"r²SCAN+rVV10": -3.5, "r²SCAN": 2.8, "PBEsol": -0.9, "LDA": -3.2, "HSE06": 7.8, "methods_agree_on_the_sign": "no"}, "tetragonal (P4₂/nmc)": {"r²SCAN+rVV10": 19.6, "r²SCAN": 18.9, "PBEsol": 20.1, "LDA": 17.4, "HSE06": 15.7, "methods_agree_on_the_sign": "yes"}, "non-polar orthorhombic (Pbcn)": {"r²SCAN+rVV10": 53.8, "r²SCAN": 14.4, "PBEsol": 51.7, "HSE06": -5.8, "methods_agree_on_the_sign": "no among these, but there is no value in LDA"}}, "lowest_of_these": {"r²SCAN+rVV10": "monoclinic", "r²SCAN": "monoclinic", "PBEsol": "monoclinic", "LDA": "monoclinic", "HSE06": "monoclinic"}, "r²SCAN+rVV10_over_the_polar_phase_in_two_other_quasi_random_arrangements_searched_once_meV_per_formula_unit": [{"monoclinic": -42.3, "antipolar": -26.8, "tetragonal": 19.2, "Pbcn": 36.1}, {"monoclinic": -46.4, "antipolar": -12.9, "tetragonal": 13.5, "Pbcn": 48.3}], "changes": {"from": "HfO2, stress-free", "the monoclinic (P2₁/c) phase's energy over the polar phase's, in meV per formula unit": {"r²SCAN+rVV10": 2.1, "r²SCAN": 2.7, "PBEsol": 3.3, "LDA": 3.6, "HSE06": 1.3, "methods_agree_on_the_sign": "too close to tell"}, "the antipolar orthorhombic (Pbca) phase's energy over the polar phase's, in meV per formula unit": {"r²SCAN+rVV10": 16.3, "r²SCAN": 18.8, "PBEsol": 15.8, "LDA": 15.4, "HSE06": 21.2, "methods_agree_on_the_sign": "yes"}, "the tetragonal (P4₂/nmc) phase's energy over the polar phase's, in meV per formula unit": {"r²SCAN+rVV10": -61.7, "r²SCAN": -63.8, "PBEsol": -55.2, "LDA": -50.9, "HSE06": -61.5, "methods_agree_on_the_sign": "yes"}, "the non-polar orthorhombic (Pbcn) phase's energy over the polar phase's, in meV per formula unit": {"r²SCAN+rVV10": -12.1, "r²SCAN": -6.0, "PBEsol": -10.9, "HSE06": -1.7, "methods_agree_on_the_sign": "too close to tell among these, but there is no value in LDA"}, "the polar phase's gap, in eV": {"r²SCAN+rVV10": -0.72, "r²SCAN": -0.68, "PBEsol": -0.6, "LDA": -0.61, "HSE06": -0.74, "methods_agree_on_the_sign": "yes"}, "the polar phase's last filled and first empty levels, in eV": {"HSE06": [0.06, -0.69]}}, "phases": {"polar orthorhombic (Pca2₁)": {"search": "PET-MAD relaxed 91 starts, of which 91 kept this phase, and r²SCAN+rVV10 refined 16.", "r²SCAN+rVV10": {"a_b_c_A": [5.223, 4.998, 5.033], "volume_per_cation_site_A3": 32.84, "by_element": {"Al": {"coordination": 5.0, "bond_A": 1.902, "bader_charge_e": 2.59}, "Hf": {"coordination": 6.6, "bond_A": 2.123, "bader_charge_e": 2.73}, "O": {"coordination": 3.3, "bond_A": 2.107, "bader_charge_e": -1.38}}, "mean_anion_shifts_from_fluorite_A": {"tetragonal_along_a": 0.353, "polar_along_c": 0.242, "antipolar_along_c": 0.253}, "rms_shift_from_the_pure_phase_A": 0.15}, "r²SCAN": {"a_b_c_A": [5.244, 5.01, 5.047]}, "PBEsol": {"a_b_c_A": [5.219, 4.998, 5.031]}, "LDA": {"a_b_c_A": [5.167, 4.959, 4.987]}, "gap_eV": {"r²SCAN+rVV10": 4.26, "r²SCAN": 4.3, "PBEsol": 3.78, "LDA": 3.76, "HSE06": 5.4}, "lowest_sites_found": [{"what": "anion vacancy", "bonded_sites": ["Al", "Hf", "Hf"], "nearest_dopant_A": 2.1}]}, "monoclinic (P2₁/c)": {"search": "PET-MAD relaxed 91 starts, of which 91 kept this phase, and r²SCAN+rVV10 refined 13.", "r²SCAN+rVV10": {"a_b_c_A": [5.272, 5.092, 5.136], "angles_deg": [90.0, 90.0, 99.3], "volume_per_cation_site_A3": 34.02, "by_element": {"Al": {"coordination": 5.2, "bond_A": 1.924, "bader_charge_e": 2.59}, "Hf": {"coordination": 6.6, "bond_A": 2.118, "bader_charge_e": 2.72}, "O": {"coordination": 3.3, "bond_A": 2.106, "bader_charge_e": -1.38}}}, "r²SCAN": {"a_b_c_A": [5.297, 5.111, 5.14], "angles_deg": [90.0, 90.0, 99.5]}, "PBEsol": {"a_b_c_A": [5.271, 5.094, 5.138], "angles_deg": [90.0, 90.0, 99.6]}, "LDA": {"a_b_c_A": [5.216, 5.046, 5.102], "angles_deg": [90.0, 90.0, 99.5]}, "gap_eV": {"r²SCAN+rVV10": 4.51, "r²SCAN": 4.57, "PBEsol": 3.95, "LDA": 3.9, "HSE06": 5.66}, "last_filled_and_first_empty_levels'_shifts_from_the_polar_phase_eV": {"HSE06": [0.07, 0.33]}, "lowest_sites_found": [{"what": "anion vacancy", "bonded_sites": ["Al", "Hf", "Hf"], "nearest_dopant_A": 2.1}]}, "antipolar orthorhombic (Pbca)": {"search": "PET-MAD relaxed 91 starts, of which 91 kept this phase, and r²SCAN+rVV10 refined 10.", "r²SCAN+rVV10": {"a_b_c_A": [5.189, 4.981, 5.023], "volume_per_cation_site_A3": 32.46, "by_element": {"Al": {"coordination": 5.7, "bond_A": 1.966, "bader_charge_e": 2.6}, "Hf": {"coordination": 6.7, "bond_A": 2.126, "bader_charge_e": 2.73}, "O": {"coordination": 3.4, "bond_A": 2.113, "bader_charge_e": -1.38}}}, "r²SCAN": {"a_b_c_A": [5.2, 4.995, 5.038]}, "PBEsol": {"a_b_c_A": [5.189, 4.981, 5.023]}, "LDA": {"a_b_c_A": [5.146, 4.939, 4.978]}, "gap_eV": {"r²SCAN+rVV10": 4.2, "r²SCAN": 4.27, "PBEsol": 3.75, "LDA": 3.71, "HSE06": 5.32}, "last_filled_and_first_empty_levels'_shifts_from_the_polar_phase_eV": {"HSE06": [0.09, 0.01]}, "lowest_sites_found": [{"what": "anion vacancy", "bonded_sites": ["Al", "Hf", "Hf", "Hf"], "nearest_dopant_A": 2.2}]}, "tetragonal (P4₂/nmc)": {"search": "PET-MAD relaxed 115 starts, of which 115 kept this phase, and r²SCAN+rVV10 refined 17.", "r²SCAN+rVV10": {"a_b_c_A": [5.163, 5.05, 5.049], "volume_per_cation_site_A3": 32.91, "by_element": {"Al": {"coordination": 4.0, "bond_A": 1.797, "bader_charge_e": 2.58}, "Hf": {"coordination": 6.6, "bond_A": 2.128, "bader_charge_e": 2.73}, "O": {"coordination": 3.2, "bond_A": 2.101, "bader_charge_e": -1.38}}, "rms_shift_from_the_pure_phase_A": 0.33, "share_of_Hf_and_Zr_with_eight_bonds_of_those_that_vacancies_allow": 0.46}, "r²SCAN": {"a_b_c_A": [5.184, 5.061, 5.06]}, "PBEsol": {"a_b_c_A": [5.158, 5.05, 5.048]}, "LDA": {"a_b_c_A": [5.104, 5.008, 5.007]}, "gap_eV": {"r²SCAN+rVV10": 4.72, "r²SCAN": 4.75, "PBEsol": 4.17, "LDA": 4.14, "HSE06": 5.89}, "last_filled_and_first_empty_levels'_shifts_from_the_polar_phase_eV": {"HSE06": [-0.05, 0.44]}, "lowest_sites_found": [{"what": "anion vacancy", "bonded_sites": ["Al", "Hf", "Hf", "Hf"], "nearest_dopant_A": 2.1}]}, "non-polar orthorhombic (Pbcn)": {"search": "PET-MAD relaxed 91 starts, of which 91 kept this phase, and r²SCAN+rVV10 refined 9.", "r²SCAN+rVV10": {"a_b_c_A": [5.657, 4.892, 5.171], "volume_per_cation_site_A3": 35.77, "by_element": {"Al": {"coordination": 5.4, "bond_A": 1.908, "bader_charge_e": 2.6}, "Hf": {"coordination": 5.8, "bond_A": 2.076, "bader_charge_e": 2.73}, "O": {"coordination": 2.9, "bond_A": 2.064, "bader_charge_e": -1.38}}}, "r²SCAN": {"a_b_c_A": [5.697, 4.889, 5.193]}, "PBEsol": {"a_b_c_A": [5.663, 4.894, 5.17]}, "gap_eV": {"r²SCAN+rVV10": 4.29, "r²SCAN": 4.35, "PBEsol": 3.96, "HSE06": 5.51}, "last_filled_and_first_empty_levels'_shifts_from_the_polar_phase_eV": {"HSE06": [-0.27, -0.16]}, "lowest_sites_found": [{"what": "anion vacancy", "bonded_sites": ["Al", "Hf", "Hf"], "nearest_dopant_A": 2.0}]}}, "r²SCAN+rVV10_structure_of_the_polar_phase": {"cell_A": [[10.445, 0.0, 0.0], [0.0, 9.997, 0.0], [0.0, 0.0, 10.065]], "fractional_positions": {"Al": "0.9981 0.0034 0.0071; 0.2177 0.4959 0.2693", "Hf": "0.0150 0.0068 0.5001; 0.9864 0.2384 0.2455; 0.9840 0.2334 0.7589; 0.0235 0.5077 0.0061; 0.0128 0.5044 0.5019; 0.9957 0.7459 0.2479; 0.9833 0.7452 0.7501; 0.2333 0.0107 0.2436; 0.2394 0.0123 0.7438; 0.2674 0.2550 0.0160; 0.2655 0.2423 0.4981; 0.2319 0.5092 0.7458; 0.2741 0.7265 0.0137; 0.2621 0.7342 0.4885; 0.5098 0.0107 0.9982; 0.5149 0.0082 0.4964; 0.4851 0.2496 0.2517; 0.4813 0.2462 0.7506; 0.5252 0.5110 0.9954; 0.5145 0.5089 0.4953; 0.4892 0.7422 0.2502; 0.4773 0.7419 0.7429; 0.7350 0.0095 0.2452; 0.7301 0.0087 0.7488; 0.7648 0.2425 0.9992; 0.7676 0.2408 0.4994; 0.7409 0.5083 0.2496; 0.7356 0.5114 0.7460; 0.7725 0.7473 0.9984; 0.7658 0.7415 0.4964", "O": "0.1359 0.1498 0.1287; 0.1157 0.1408 0.3776; 0.1362 0.1468 0.6303; 0.0999 0.0879 0.8825; 0.0716 0.4075 0.1843; 0.1828 0.4081 0.4303; 0.0646 0.4073 0.6829; 0.1826 0.4069 0.9214; 0.1548 0.6251 0.1371; 0.1128 0.6352 0.3752; 0.1314 0.6438 0.6253; 0.1210 0.6582 0.8833; 0.0824 0.8984 0.1344; 0.1733 0.8981 0.4070; 0.0732 0.9061 0.6731; 0.3862 0.1146 0.1273; 0.3645 0.1028 0.3746; 0.3832 0.1054 0.6260; 0.3522 0.1184 0.8776; 0.3175 0.3590 0.1876; 0.4361 0.3353 0.4346; 0.3167 0.3433 0.6768; 0.4364 0.3438 0.9330; 0.4077 0.6238 0.1100; 0.3578 0.5978 0.3584; 0.3807 0.6057 0.6167; 0.3686 0.6042 0.8697; 0.3252 0.8481 0.1732; 0.4306 0.8365 0.4274; 0.3127 0.8414 0.6668; 0.3975 0.8615 0.9107; 0.6346 0.1456 0.1231; 0.6165 0.1449 0.3728; 0.6324 0.1456 0.6237; 0.6057 0.1432 0.8745; 0.5724 0.4121 0.1775; 0.6840 0.4099 0.4294; 0.5665 0.4135 0.6798; 0.6901 0.4123 0.9248; 0.6496 0.6435 0.1234; 0.6170 0.6426 0.3724; 0.6307 0.6468 0.6207; 0.6164 0.6519 0.8714; 0.5695 0.9087 0.1717; 0.6798 0.9080 0.4236; 0.5635 0.9098 0.6759; 0.6737 0.9081 0.9271; 0.8896 0.0985 0.1156; 0.8661 0.1036 0.3715; 0.8851 0.1040 0.6236; 0.8503 0.1156 0.8690; 0.8202 0.3381 0.1783; 0.9331 0.3377 0.4271; 0.8198 0.3401 0.6798; 0.9415 0.3364 0.9364; 0.8976 0.6116 0.1259; 0.8674 0.6067 0.3745; 0.8818 0.6071 0.6245; 0.8700 0.6085 0.8758; 0.8250 0.8431 0.1783; 0.9325 0.8420 0.4237; 0.8170 0.8422 0.6749; 0.9338 0.8574 0.9221"}}, "notes_on_the_results": {"doubts": ["The cell that is listed as tetragonal is so only on average. It has distorted with the cell's own period, and only 46% of the Hf and Zr that could have eight bonds keep them. An undistorted tetragonal phase would lie higher.", "In LDA, the Pbcn phase relaxed to a structure nearer to the polar phase. It ended 0.14 Å rms from the pure polar phase, with 0 atoms over 0.7 Å from its sites, and 6% of the way to the antipolar phase."]}, "run_times": ["one phase's search with PET-MAD, and its r²SCAN+rVV10 relaxations in our DFT code, 20 runs (95 atoms): 498 to 3,244 s each on 4 vCPUs (AMD EPYC).", "tighter r²SCAN+rVV10 relaxations of the phases in our DFT code, 15 runs (95 atoms): 119 to 361 s each on 8 vCPUs (Intel Xeon).", "r²SCAN+rVV10 single points in our DFT code, with a search for lower electronic states and Bader charges (95 atoms): 1,128 s on 16 vCPUs (AMD EPYC).", "the phases, bands and saddle relaxed again in r²SCAN, in our DFT code, with steps from PET-MAD (95 atoms): 2,551 s on 8 vCPUs (AMD EPYC).", "tighter r²SCAN relaxations of the phases in our DFT code (95 atoms): 265 s on 8 vCPUs (AMD EPYC).", "r²SCAN single points in our DFT code, with a search for lower electronic states (95 atoms): 513 s on 16 vCPUs (AMD EPYC).", "the phases, bands and saddle relaxed again in PBEsol, in our DFT code, with steps from PET-MAD (95 atoms): 1,424 s on 8 vCPUs (AMD EPYC).", "tighter PBEsol relaxations of the phases in our DFT code (95 atoms): 295 s on 8 vCPUs (AMD EPYC).", "PBEsol single points in our DFT code, with a search for lower electronic states (95 atoms): 124 s on 16 vCPUs (AMD EPYC).", "the phases, bands and saddle relaxed again in LDA, in our DFT code, with steps from PET-MAD (95 atoms): 2,239 s on 8 vCPUs (AMD EPYC).", "tighter LDA relaxations of the phases in our DFT code (95 atoms): 221 s on 8 vCPUs (AMD EPYC).", "LDA single points in our DFT code, with a search for lower electronic states (95 atoms): 100 s on 16 vCPUs (AMD EPYC).", "HSE06 single points in our DFT code, with a search for lower electronic states (95 atoms): 71 s on one H200.", "r²SCAN+rVV10 single points in our DFT code, with a search for lower electronic states, 2 runs (95 atoms): 204 to 219 s each on 8 vCPUs (AMD EPYC).", "r²SCAN+rVV10 single points in our DFT code, with a search for lower electronic states (95 atoms): 126 s on 16 vCPUs (AMD EPYC).", "HSE06 single points in our DFT code, with a search for lower electronic states (95 atoms): 89 s on one H100."]}